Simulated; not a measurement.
{"formula": "Sn3TeSe8", "space_group": "R-3m", "property": "point defect", "of": {"defect": "Se vacancy", "site": ["Se", "18h", 0.1618, 0.8382, 0.0815]}, "method": {"name": "HSE06 supercell at one k-point, with the atoms held where r²SCAN+rVV10 left them after a search in PBEsol, and corrected for its size", "program": "VASP 6.6.1, with our DFT code for the band gap and the permittivities, and pydefect 0.10.1 for the correction", "known_error": "Seven anion vacancies' levels were 0.5 eV from measured ones on average; those tests had no host whose gap r²SCAN closes."}, "notes": ["A shallow level's depth isn't the hybrid's own, since the model takes its mass and permittivity from the study in r²SCAN."], "caution": "Some of these results are doubtful; see the notes after them.", "structure": {"cell": {"a": 7.705, "c": 18.905}, "sites": [["Sn", "9d", 0.5, 0, 0.5], ["Te", "3b", 0, 0, 0.5], ["Se", "6c", 0, 0, 0.2492], ["Se", "18h", 0.1618, 0.8382, 0.0815]], "relaxed_in": "r²SCAN+rVV10", "starting_structure": "a calculated one from the Alexandria database"}, "values": {"host_band_gap_eV": 0.3, "stable_charges": [2, 1, 0], "further_charges_may_be_stable": true, "transition_levels": [{"charges": "+2/+1", "above_valence_band_eV": 0.26, "below_conduction_band_eV": 0.05, "kind": "shallow donor"}, {"charges": "+1/0", "above_valence_band_eV": 0.29, "below_conduction_band_eV": 0.01, "kind": "shallow donor"}]}, "ground_state": {"method": "r²SCAN+rVV10", "program": "our DFT code", "energy_above_hull_meV_per_atom": 14, "magnetic_order": "none"}, "notes_on_the_results": {"notes": ["Charges from +2 to 0 were calculated, in a supercell of 48 atoms whose images lie 10.9 Å apart. There, at one mean-value k-point, away from Γ, VASP relaxed nine defect structures with PBEsol, and then, with r²SCAN+rVV10, the best at each charge that the defect held. A relaxation stops, often at its first step in the second functional, once it is predicted to gain under 4 meV more in the first or 8 meV in the second, and that gain is counted. One that runs out of steps may have up to 50 meV left. The size correction (after Kumagai and Oba) uses a static permittivity of 7 to 35 by axis, from our DFT code's perturbation theory with r²SCAN. That functional gives this crystal next to no gap, so the permittivity is a rough one, from a coarse k-mesh that avoids the points of high symmetry. Of three sites it is on the one that is lowest at a charge of +2, by 0.06 and 0.14 eV in PBEsol. Its other charges were started only there, and on another site its levels may differ.", "VASP then ran HSE06 on three of the defect's structures and on the perfect cell, with the atoms held. Those are the states that were stable in r²SCAN or might become so, and the hybrid hasn't tested any other charge. The valence-band top is the perfect cell's highest level, moved by r²SCAN's step from its k-point to the true top, and the gap of 0.3 eV is HSE06's by our DFT code. Spin–orbit coupling is left out, and may narrow that gap by up to a few tenths of an eV.", "As the Fermi level rises through the gap, the defect's charge goes from +2 to +1, then 0. (+2/+1) is shallow: no deeper state of its electron was found, and a hydrogen-like model with a calculated band mass of 0.37 free-electron masses binds it by roughly 0.048 eV. (+1/0) is shallow: no deeper state of its electron was found, and a hydrogen-like model with a calculated band mass of 0.37 free-electron masses binds it by roughly 0.012 eV. No negative state was found to be stable in the gap.", "Counting from the valence-band top, the study from r²SCAN+rVV10's energies, in the same gap, has (+2/+1) shallow, about 0.048 eV from the conduction-band bottom by a hydrogen-like model; (+1/0) shallow, about 0.012 eV from the conduction-band bottom by a hydrogen-like model.", "At a charge of +2, its 2 nearest Sn (at first 2.72 Å away) move about 0.4 Å outwards, and its nearest Te (at first 2.80 Å away) moves about 0.1 Å inwards.", "In HSE06 some of the charge is in a band at a charge of +1, so that state is left out.", "No run was made at a negative charge, since the search stops where PBEsol shows no level of the defect's own for more electrons, so such a state isn't ruled out.", "These further numbers aren't settled. A state at a charge of +1 isn't counted, since some of the charge is in a band. If it is counted, then by HSE06's own states, at +2, +1 and 0, (+2/+1) lies 0.40 eV inside the conduction band. The energy of so spread an electron depends on the cell. At its one k-point, the perfect crystal's lowest empty level lies 0.66 eV above the conduction-band bottom, and the electron gains up to 0.10 eV by exchange with itself.", "With so narrow a gap in r²SCAN the bands are far from parabolic, so the band mass is rough, and so is a shallow level's depth.", "In r²SCAN+rVV10 the crystal's bands meet or nearly do, so its step to the valence-band top is rough.", "The remaining notes are on the crystal's structure and ground state.", "The crystal's relaxation began in space group C2/m with 12 atoms in the primitive cell, and ended within 0.03 Å of the higher symmetry of space group R-3m.", "The ground state's bands, in r²SCAN+rVV10, touch or overlap only slightly, and that functional can close a real gap."]}, "run_times": {"this_property": ["Our DFT code, r²SCAN single point, 2 runs (12 atoms): 13 s (3×3×3 k-mesh) and 33 s (5×5×5 k-mesh) on 4 vCPUs (Intel Xeon).", "Our DFT code, r²SCAN single point (12 atoms, 300 k-points): 24 s on 16 vCPUs (Intel Xeon).", "Our DFT code, r²SCAN single point with band energies, 3 runs (12 atoms, 5×5×5 k-mesh): from 11 s (bands at 30 k-points) to 26 s (bands at 240 k-points) on 16 vCPUs (Intel Xeon), summing to 50 s.", "Our DFT code, r²SCAN single point with band energies (12 atoms, 4×4×4 k-mesh, bands at 4 k-points): 20 s on 4 vCPUs (Intel Xeon).", "Our DFT code, HSE06 single point with band energies (12 atoms, 48 k-points, bands at 2 k-points): 3.5 min on 16 vCPUs (Intel Xeon).", "Our DFT code, r²SCAN DFPT permittivity and Born charges with their ground state (12 atoms, 3×3×3 k-mesh): 4.4 min on 16 vCPUs (Intel Xeon).", "Our DFT code, r²SCAN DFPT Γ-point phonons with their ground state (12 atoms, 3×3×3 k-mesh): 14 min on 16 vCPUs (Intel Xeon).", "pydefect, finite-size charge corrections, 9 runs: 2 to 3 s each on 4 vCPUs, summing to 21 s.", "Its runs, timed or not, include those on the perfect crystal, and the semilocal search for the defect's structures."]}}